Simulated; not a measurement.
{"formula": "C32H34N4O6", "space_group": "P-1", "property": "effective masses", "method": {"name": "r²SCAN+rVV10 without spin–orbit coupling or phonons, as the bare bands' conductivity masses, averaged over each edge's carriers at 300 K", "program": "The DFT code and BoltzTraP2 26.3.1"}, "notes": ["A carrier's mass is the harmonic mean over directions.", "The distance to the next band is the least at one k-point, among the states within 0.1 eV of the edge.", "A density-of-states mass gives the effective density of states at 300 K, and can lie under the conductivity mass where a band isn't parabolic.", "Values are capped at 50 mₑ. A heavier mass is only rough, and the interpolation's noise can make it far too light.", "Coordinates of k are in the reciprocal axes of the conventional cell."], "caution": "Some of these results are doubtful; see the notes after them.", "structure": {"cell": {"a": 6.849, "b": 6.975, "c": 15.209, "alpha": 77.68, "beta": 82.96, "gamma": 70.93}, "sites": [["C", "2i", 0.0055, 0.1166, 0.3457], ["C", "2i", 0.026, 0.3058, 0.8506], ["C", "2i", 0.0309, 0.7053, 0.5322], ["C", "2i", 0.0289, 0.6536, 0.2377], ["C", "2i", 0.0732, 0.725, 0.983], ["C", "2i", 0.0919, 0.147, 0.418], ["C", "2i", 0.125, 0.6787, 0.0781], ["C", "2i", 0.1918, 0.1454, 0.1189], ["C", "2i", 0.1935, 0.7617, 0.6759], ["C", "2i", 0.229, 0.5929, 0.558], ["C", "2i", 0.2377, 0.5942, 0.2569], ["C", "2i", 0.3033, 0.0245, 0.4389], ["C", "2i", 0.3327, 0.6186, 0.0979], ["C", "2i", 0.3895, 0.5761, 0.1858], ["C", "2i", 0.4242, 0.0837, 0.1177], ["C", "2i", 0.4963, 0.0254, 0.2132], ["H", "2i", 0.0262, 0.3189, 0.5264], ["H", "2i", 0.0877, 0.3337, 0.7069], ["H", "2i", 0.0925, 0.0003, 0.3065], ["H", "2i", 0.1189, 0.2766, 0.1529], ["H", "2i", 0.1328, 0.0184, 0.1522], ["H", "2i", 0.187, 0.2621, 0.8652], ["H", "2i", 0.2609, 0.7783, 0.7336], ["H", "2i", 0.3262, 0.4755, 0.521], ["H", "2i", 0.3376, 1.0022, 0.7878], ["H", "2i", 0.3797, 0.8963, 0.4035], ["H", "2i", 0.4194, 0.1497, 0.2509], ["H", "2i", 0.4517, 0.606, 0.0438], ["H", "2i", 0.4393, 0.4988, 0.3495], ["H", "2i", 0.4771, 0.212, 0.0812], ["H", "2i", 0.4633, 0.8853, 0.2499], ["H", "2i", 0.4928, 0.955, 0.0818], ["H", "2i", 0.4482, 0.4697, 0.801], ["O", "2i", 0.1318, 0.2034, 0.0268], ["O", "2i", 0.2001, 0.7032, 0.9194], ["O", "2i", 0.2845, 0.5587, 0.3433], ["N", "2i", 0.3097, 0.6181, 0.6292], ["N", "2i", 0.4, 0.067, 0.4958]], "relaxed_in": "r²SCAN+rVV10", "starting_structure": "a measured one from the Crystallography Open Database"}, "values": {"electron_mass_mₑ": 2.0, "electron_masses_by_direction_mₑ": {"along a": 0.69, "at 11° from the normal to the ac plane": 26, "normal to the ab plane": "over 50"}, "electron_density_of_states_mass_mₑ": 4.1, "effective_density_of_conduction_states_at_300_K_per_cm3": 2.1e+20, "conduction_bottom_at": "zone-boundary point k = (0, 0.5, 0.5)", "distance_to_the_next_conduction_band_eV": 1.21, "hole_mass_mₑ": 23, "hole_masses_by_direction_mₑ": {"along b": 8.4, "at 19° from the normal to the ab plane": "over 50", "at 15° from the normal to the bc plane": "over 50"}, "hole_density_of_states_mass_mₑ": 12, "effective_density_of_valence_states_at_300_K_per_cm3": 1e+21, "valence_top_at": "Γ", "distance_to_the_next_valence_band_eV": 0.01}, "ground_state": {"method": "r²SCAN+rVV10", "program": "dft", "energy_above_hull_meV_per_atom": 197, "magnetic_order": "none"}, "notes_on_the_results": {"notes": ["Electrons, whose edge lies at the zone-boundary point k = (0, 0.5, 0.5): 0.69 mₑ along a, 25.7 at 11° from the normal to the ac plane and 21000 normal to the ab plane, with a harmonic mean of 2.01. Their density-of-states mass, with all bands and valleys, is 4.15 mₑ. At the edge's own wavevector, the next band lies 1.36 eV higher. Among the states within 0.1 eV of the edge, that vertical distance falls to about 1.21 eV.", "Holes, whose edge lies at Γ: 8.39 mₑ along b, 80 at 19° from the normal to the ab plane and 670 at 15° from the normal to the bc plane, with a harmonic mean of 22.5. Their density-of-states mass, with all bands and valleys, is 11.7 mₑ. At the edge's own wavevector, the next band lies 0.14 eV lower. Among the states within 0.1 eV of the edge, that vertical distance falls to about 0.01 eV.", "The remaining notes are on the crystal's structure and ground state.", "Its volume ends 9% smaller than in the measured structure from which it began. The calculation leaves out thermal and zero-point expansion.", "In our tests on crystals of molecules, so narrow a gap in r²SCAN+rVV10 was typically 25 to 40% narrower than HSE06's, which may itself be too narrow."], "on_the_method": {"known_error": "We have no test on crystals of molecules or on bands as narrow as its holes', whose masses depend strongly on the functional, and whose real carriers often hop as small polarons."}}, "run_times": {"this_property": ["r²SCAN+rVV10 single point with band energies, 6 runs (76 atoms, 18 k-points): from 17 s (bands at 1 k-point) to 1.8 min (bands at 320 k-points) on 16 vCPUs (Intel Xeon), summing to 7.0 min.", "BoltzTraP2, band interpolation and Boltzmann transport (76 atoms, 3 bands, 484 irreducible k-points): 4 s on 4 vCPUs (AMD EPYC).", "Together these used 1.9 vCPU-hours."]}}